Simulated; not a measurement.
{"formula": "Pb(OH)I", "space_group": "Pnma", "property": "Seebeck coefficient against doping and temperature", "of": {"carriers": "holes"}, "method": {"name": "Boltzmann equation at a constant relaxation time, on HSE06's bands with spin–orbit coupling, as our own script fitted them to its levels and r²SCAN's", "program": "The DFT code and BoltzTraP2 26.3.1", "known_error": "In our only tests with gaps over 1 eV in r²SCAN, on three oxides and TiCoSb, whose gaps reach 2.2 eV, it fell short of all 14 measured coefficients, typically by a third. Our checks add no k-points between the lines that a note describes, so a value can occasionally be off by several times what they show, above all where many bands cross near an edge, as in a supercell."}, "notes": ["Each mass is that of one parabolic band with as many holes and the same conductivity or Seebeck coefficient.", "The values without an axis are for grains of all orientations side by side.", "While one sign of carrier conducts, the coefficient depends on how the relaxation time changes with energy, and not on its length. The second set of values has scattering in proportion to the density of states, which in doped crystals missed measurements by more, nearly always falling short, and sometimes had the wrong sign.", "Doping only moves the Fermi level in the static crystal's bands, which is crude at 10²¹ per cm³. Phonon drag and polarons are left out, and whether the crystal can be so doped or so heated isn't calculated.", "The remaining notes are on the crystal's structure and ground state.", "The gap in r²SCAN is typically 20 to 30% too narrow, by our tests.", "With spin–orbit coupling a gap in r²SCAN is usually too narrow, so it needn't be nearer the real one than the gap without."], "caution": "Some of these results are doubtful; see the notes after them.", "structure": {"cell": {"a": 7.913, "b": 4.233, "c": 10.558}, "sites": [["Pb", "4c", 0.1803, 0.25, 0.0794], ["O", "4c", 0.3858, 0.25, 0.4656], ["H", "4c", 0.3145, 0.25, 0.3911], ["I", "4c", 0.4483, 0.25, 0.819]], "relaxed_in": "r²SCAN", "starting_structure": "a calculated one from the Materials Project"}, "values": {"net_doping_per_cm3": [1e+18, 1e+19, 1e+20, 1e+21], "seebeck_coefficient_microvolt_per_K": {"300 K": [606, 409, 224, 93], "600 K": [726, 528, 333, 160], "900 K": [787, 589, 392, 205]}, "seebeck_coefficient_with_scattering_by_density_of_states_microvolt_per_K": {"300 K": [524, 327, 143, 32], "600 K": [639, 441, 248, 93], "900 K": [712, 514, 318, 144]}, "seebeck_coefficient_by_axis_microvolt_per_K": {"a": {"300 K": [640, 443, 256, 99], "600 K": [744, 545, 349, 166], "900 K": [795, 596, 399, 207]}, "b": {"300 K": [594, 396, 209, 82], "600 K": [711, 513, 319, 151], "900 K": [779, 580, 384, 201]}, "c": {"300 K": [602, 406, 233, 125], "600 K": [753, 555, 362, 184], "900 K": [804, 605, 408, 214]}}, "conductivity_over_relaxation_time_1e18_per_ohm_m_s": {"300 K": [0.013, 0.13, 1.3, 9.1], "600 K": [0.0096, 0.096, 0.94, 8.0], "900 K": [0.0079, 0.079, 0.78, 7.1]}, "conductivity_over_relaxation_time_by_axis_1e18_per_ohm_m_s": {"a": {"300 K": [0.01, 0.1, 1.0, 9.5], "600 K": [0.0089, 0.089, 0.88, 8.1], "900 K": [0.0077, 0.077, 0.77, 7.2]}, "b": {"300 K": [0.026, 0.26, 2.4, 15], "600 K": [0.017, 0.17, 1.6, 13], "900 K": [0.013, 0.13, 1.3, 11]}, "c": {"300 K": [0.004, 0.04, 0.36, 3.2], "600 K": [0.0033, 0.033, 0.33, 3.2], "900 K": [0.003, 0.03, 0.3, 2.9]}}, "fermi_level_below_the_valence_band_top_eV": {"300 K": [-0.12, -0.06, 0.01, 0.11], "600 K": [-0.3, -0.19, -0.06, 0.08], "900 K": [-0.52, -0.34, -0.16, 0.04]}, "conductivity_mass_in_electron_masses": {"300 K": [2.1, 2.1, 2.3, 3.1], "600 K": [2.9, 2.9, 3.0, 3.5], "900 K": [3.6, 3.6, 3.6, 4.0]}, "seebeck_mass_in_electron_masses": {"300 K": [2.4, 2.4, 2.5, 3.3], "600 K": [3.0, 3.0, 3.1, 3.4], "900 K": [3.2, 3.2, 3.3, 3.3]}, "highest_power_factor_over_relaxation_time_1e10_W_per_m_K2_s": {"300 K": 8.1, "600 K": 21, "900 K": 30}, "doping_at_that_power_factor_per_cm3": {"300 K": 6e+20, "600 K": 1e+21, "900 K": 1e+21}, "seebeck_coefficient_at_that_power_factor_microvolt_per_K": {"300 K": 114, "600 K": 160, "900 K": 205}, "gap_of_these_bands_eV": 3.07}, "ground_state": {"method": "r²SCAN", "program": "dft", "energy_above_hull_meV_per_atom": 0, "magnetic_order": "none"}, "notes_on_the_results": {"notes": ["The bands are r²SCAN's, corrected by a fit to HSE06's own levels at 38 k-points. Near the edges the fit misses a point that is left out of it by about 2 meV, on average.", "The bands have a gap of 3.07 eV, against a gap of 2.63 eV in r²SCAN with spin–orbit coupling.", "Within 0.3 eV of their top, the valence bands have maxima at Γ (one valley), at the zone-boundary point k = (0, 0, 0.5) (one valley, 0.06 eV lower), at a point near k = (0, 0, 0.25) (2 valleys, 0.18 eV lower) and at the zone-boundary point k = (0, 0.5, 0) (one valley, 0.23 eV lower). Here k is in the reciprocal axes of the conventional cell. Valleys with a barrier of under 15 meV between them count as one. Where two bands cross, the interpolation can make the crossing look like a valley.", "The sums count the calculated bands' states within 1.2 eV of the band edges, with BoltzTraP2's limit on the Fermi function's argument (fd._FD_XMAX) set to 60. For the second set, our script finds the mean squared velocity at each energy in bins of 0.005 meV, on up to eight randomly shifted k-meshes.", "BoltzTraP2 interpolated the bands from 603 k-points that symmetry leaves distinct, and misses further points near the edges by about 1 meV. The crystal's lattice planes lie up to 10.6 Å apart, so each k-point near a band edge was put on a line of 12 across the zone, at right angles to those planes. As a check, the sums were repeated with lines of half as many, and with a Fourier series that is smoother from one line to the next, each time with other random shifts. That changes the given tables of Seebeck coefficients and conductivities by 2% or less, with a coefficient's size taken as at least 86 μV/K and at most 500.", "The highest power factor is sought among the dopings of 10¹⁷ to 10²¹ per cm³ that give the coefficient the carriers' own sign, and leave the Fermi level within 0.5 eV of the gap. At 600 and 900 K it is still rising at one of those limits."]}, "run_times": {"this_property": ["r²SCAN+SOC single point with band energies, 8 runs (16 atoms, 36 k-points): from 9 s (bands at 4 k-points) to 44 s (bands at 90 k-points) on 16 vCPUs, summing to 3.3 min.", "Gaussian-process model of a hybrid's correction to the bands, 3 runs: 2 to 3 s each on 4 vCPUs (Intel Xeon), summing to 7 s.", "HSE06+SOC single point with band energies, 3 runs (16 atoms, 18 k-points, light settings): from 51 s (bands at 12 k-points) to 2.5 min (bands at 9 k-points) on 32 vCPUs, summing to 4.4 min.", "r²SCAN+SOC single point with band energies, 4 runs (16 atoms, 36 k-points, bands at 81 k-points): 78 to 89 s each on 16 vCPUs (Intel Xeon), summing to 5.5 min.", "BoltzTraP2, band interpolation and Boltzmann transport, 3 runs (16 atoms, 12 bands): from 13 s to 16 s (both of those: 603 irreducible k-points) on 4 vCPUs (AMD EPYC), summing to 43 s.", "BoltzTraP2, band interpolation and search for valleys (16 atoms, 12 bands, 285 irreducible k-points): 3 s on 4 vCPUs (AMD EPYC).", "Together these used 4.7 vCPU-hours."]}}